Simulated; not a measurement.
{"formula": "MgGeTeO6", "space_group": "P-31c", "property": "lattice thermal conductivity", "of": {"temperature_K": 300}, "method": {"name": "the phonons' Boltzmann equation with three-phonon, four-phonon and isotope scattering, and wave-like tunnelling between branches, on forces from r²SCAN", "program": "The DFT code, phono3py 4.13 and FourPhonon 1.3, with our own scripts for the force constants", "known_error": "In our test of r²SCAN near 300 K on 44 crystals that are bonded in three dimensions, it lay typically 13% above single crystals' measured values and 50% above polycrystals', and one in ten was off by a factor of 2."}, "notes": ["The conductivity is a mean over directions, for the perfect lattice as it is at 0 K, whether or not that survives to this temperature.", "The force constants were fitted to the forces in 78 randomly displaced supercells, with Born charges found by perturbation theory with r²SCAN.", "The strongest bonds set the cubic forces' share, which says little of a loosely held atom.", "The carriers' medians are weighted by the heat that each mode carries, and that of the free path needn't be the product of the other two. These medians follow whichever modes still carry the heat, so more scattering can raise them.", "The carriers' speed along a direction is only its part that way, and the figures that name no direction are of the mean.", "Branches are counted from the lowest at each wavevector.", "The phonons' mesh has 405 wavevectors, and a listed mode's share of the heat is that of all its equivalent wavevectors together. The modes nearest Γ also stand for the longer waves that the mesh misses, so their shares, and those of the lowest frequencies, depend on the mesh.", "Tunnelling between branches is in the conductivity, and is left out of the shares of the heat and of the medians.", "The crystal is taken as perfectly ordered, and any mixing of its elements on one kind of site, as in a solid solution, would usually lower the conductivity, and greatly if their masses differ widely.", "Wavevectors q are in the reciprocal axes of the conventional cell.", "The values leave out spin–orbit coupling.", "The remaining notes are on the crystal's structure and ground state.", "The gap in r²SCAN is typically 20 to 30% too narrow, by our tests."], "values": {"conductivity_W_per_m_K": 12, "conductivity_by_axis_W_per_m_K": {"a": 15, "b": 15, "c": 6.3}, "isotopically_pure_conductivity_W_per_m_K": 12, "conductivity_in_100_nm_grains_W_per_m_K": 7.7, "conductivity_by_axis_within_one_100_nm_grain_W_per_m_K": {"a": 9.4, "b": 9.4, "c": 4.3}, "frequency_below_which_heat_is_carried_in_100_nm_grains_cm-1": {"50%": 113, "90%": 288}, "percent_of_heat_by_the_lowest_three_branches_in_100_nm_grains": 46, "lattice_thermal_diffusivity_mm2_per_s": 4.4, "isochoric_heat_capacity_MJ_per_m3_K": 2.69, "heat_carriers": {"median_free_path_nm": 45, "median_speed_km_per_s": 3.7, "median_lifetime_ps": 10, "percent_of_heat_capacity_that_carries_half_the_heat": 1.3}, "heat_carriers_along_the_best_direction": {"median_speed_km_per_s": 3.1, "median_lifetime_ps": 10, "percent_of_heat_capacity_that_carries_half_the_heat": 0.78}, "heat_carriers_along_the_worst_direction": {"median_speed_km_per_s": 2.2, "median_lifetime_ps": 14, "percent_of_heat_capacity_that_carries_half_the_heat": 0.59}, "frequency_below_which_heat_is_carried_cm-1": {"50%": 95, "90%": 209}, "percent_of_heat_by_frequency_cm-1": {"0 to 50": 13, "50 to 100": 41, "100 to 150": 25, "150 to 200": 11, "200 to 250": 1, "250 to 300": 3, "300 to 350": 2, "over 350": 4}, "percent_of_heat_by_branch": {"1": 14, "2": 22, "3": 19, "4": 7, "5": 13, "6": 3, "7 to 54": 21}, "modes_that_carry_the_most_heat": [{"branch": 3, "at": "q = (1/9, 0, 0)", "equivalent_wavevectors": 6, "frequency_cm-1": 67, "speed_km_per_s": 7.6, "lifetime_ps": 32, "percent_of_heat": 9.3}, {"branch": 3, "at": "q = (1/9, 0, 1/5)", "equivalent_wavevectors": 12, "frequency_cm-1": 74, "speed_km_per_s": 6.8, "lifetime_ps": 13, "percent_of_heat": 5.0}, {"branch": 2, "at": "q = (1/9, 0, 0)", "equivalent_wavevectors": 6, "frequency_cm-1": 36, "speed_km_per_s": 4.1, "lifetime_ps": 51, "percent_of_heat": 4.4}, {"branch": 2, "at": "q = (1/9, 0, 2/5)", "equivalent_wavevectors": 12, "frequency_cm-1": 65, "speed_km_per_s": 3.6, "lifetime_ps": 34, "percent_of_heat": 3.0}, {"branch": 5, "at": "q = (2/9, 0, 1/5)", "equivalent_wavevectors": 12, "frequency_cm-1": 131, "speed_km_per_s": 6.4, "lifetime_ps": 9.8, "percent_of_heat": 2.6}, {"branch": 1, "at": "q = (1/9, 0, 1/5)", "equivalent_wavevectors": 12, "frequency_cm-1": 43, "speed_km_per_s": 3.8, "lifetime_ps": 21, "percent_of_heat": 2.5}, {"branch": 2, "at": "q = (1/9, 0, 1/5)", "equivalent_wavevectors": 12, "frequency_cm-1": 43, "speed_km_per_s": 3.7, "lifetime_ps": 21, "percent_of_heat": 2.5}, {"branch": 4, "at": "q = (1/9, 1/9, 0)", "equivalent_wavevectors": 6, "frequency_cm-1": 113, "speed_km_per_s": 7.0, "lifetime_ps": 12, "percent_of_heat": 2.1}], "heat_capacity_weighted_anharmonic_linewidth_percent_of_frequency": 1.2, "cubic_forces_at_classical_thermal_displacements_percent_of_harmonic": 12, "four_phonon_percent_of_heat_carrying_phonons_scattering": 3, "tunnelling_percent_of_conductivity": 3}, "structure": {"cell": {"a": 4.969, "c": 9.096}, "sites": [["Mg", "2b", 0, 0, 0], ["Ge", "2c", "1/3", "2/3", 0.25], ["Te", "2d", "2/3", "1/3", 0.25], ["O", "12i", 0.0045, 0.359, 0.1354]], "relaxed_in": "r²SCAN", "starting_structure": "a calculated one from the Alexandria database"}, "ground_state": {"method": "r²SCAN", "program": "dft", "energy_above_hull_meV_per_atom": 0, "magnetic_order": "none"}, "notes_on_the_results": {"notes": ["The conductivity would be 4% higher without four-phonon scattering, and 1% lower in the relaxation-time approximation.", "Our own correction for the longest sound waves, which phono3py's mesh samples poorly, gives 12% of the conductivity.", "The grains' walls are taken to scatter every phonon. The conductivity in grains includes 0.38 W/(m K) of tunnelling, which was calculated again with the walls' scattering added to the modes' widths. The values by axis within one grain include tunnelling.", "Tunnelling isn't calculated again for the mean values without four-phonon scattering and with one isotope of each element, but is held at 0.38 W/(m K).", "By the fitted force constants, the lowest optical mode at Γ is 84 cm⁻¹, moving the atoms mostly perpendicular to c, with 45% of its kinetic energy on Te, 29% on O and 26% on Ge; and the lowest mode of the waves that double the cell, at A, is 57 cm⁻¹, moving the atoms mostly perpendicular to c, with 42% of its kinetic energy on Te, 29% on O and 24% on Ge. A mode can be low because its atoms are heavy, so these shares needn't show which atom is held most loosely.", "A separate calculation of its harmonic spectrum, by frozen waves, found no imaginary mode at its own wavevectors."]}, "run_times": {"this_property": ["Drawing of randomly displaced supercells: 3 s on 4 vCPUs (AMD EPYC).", "r²SCAN single point, 66 runs: from 9 s (72 atoms, 6 k-points) to 20 s (90 atoms, 2×2×2 k-mesh) on 16 vCPUs, summing to 14 min.", "r²SCAN single point, 16 runs (54 atoms): from 22 s (6 k-points) to 32 s (2×2×2 k-mesh) on 4 vCPUs (AMD EPYC), summing to 7.4 min.", "r²SCAN DFPT permittivity and Born charges with their ground state (18 atoms, 75 k-points, further k-points of its own for the field's response): 13 s on 16 vCPUs (AMD EPYC).", "phono3py and FourPhonon, phonon Boltzmann transport with three-phonon scattering and randomly sampled four-phonon processes, after a fit of force constants to given forces (18 atoms, 405 three-phonon q-points): 7.5 min on 16 vCPUs (AMD EPYC).", "Together these used 6.3 vCPU-hours."]}}